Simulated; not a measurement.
{"material": "amorphous SiO₂/largely crystalline HfO₂ with an oxide layer of 50% La and 50% Lu, at 10.9×10¹⁴ cations/cm²", "family": "thinner and thicker dipole layers between amorphous silica and largely crystalline hafnia", "design": {"dopant": "La", "codopant": "Lu", "share": 50, "cations": 12}, "added_cations_1e14_per_cm2": {"La": 5.44, "Lu": 5.44}, "method": "Learned potentials made this structure. NEP89 quenched the two films, and PET-MAD relaxed them, and then, with every mass set to 25 u, melted the middle of the stack at 5000 K, held it at 3200 K for 4.5 ps, cooled it to 1400 K in 9 ps and then to 100 K, and relaxed it. r²SCAN at 500 eV (PAW, Γ point, dipole correction) then relaxed it for up to 12 steps, towards 0.12 eV/Å. Atoms tagged 0 stayed where the potentials put them, and those tagged 2 moved as one body. The undoped stacks' and crystalline oxides' values were calculated beforehand in the DFT code, with the same PAW files. A threshold shift is the vacuum step of a blank, which is the same stack with a layer of HfO₂, less this stack's. The blank's layer has as many cations as this one. What HSE06 adds to the blank is taken from a blank with eight. No cell was tested for whether bonds still join the silica to the hafnia.", "check_against_measurements": "At this dose the method failed its check. With La, Al and Y, mean shifts from the blank were 0.37 V off, where predicting no shift gives 0.29, though the three came out in the measured order. From the stack with no layer, which wasn't the check's zero, they were 0.20 V off. The measured values were interpolated or scaled from other doses, and the other elements and quantities are unchecked at this one. Measured with La alone, in other stacks: −55 mV for each 10¹⁴/cm² (Suarez-Segovia et al., IEEE Electron Device Letters), and −0.35 V from a cap of unknown dose (Sato et al., VLSI Symposium 2008). No measured shift was compared for Lu.", "limits": "There is no silicon channel, gate metal or fixed charge, and the layer was put at the interface by hand. The potentials have no explicit long-range electrostatics. PET-MAD's energies favour large dipoles more than r²SCAN's do, so it probably exaggerates differences between layers. The slab's free faces can set its gap. The melt's height is fixed by an assumed volume for each oxide, which the added thickness mostly repeats.", "note": "This is one small glass. Its step scatters from glass to glass by 0.6 to 1.2 V, depending on the layer, so only the mean of many is a prediction. A state's shares are as the DFT code divides it among the atoms, and another division would give other shares.", "zero_of_the_shifts": "The blank only adds HfO₂ to HfO₂, which should shift nothing, yet its vacuum step lies 0.41 ± 0.05 V from that of the stack with no layer, for an unknown cause. So the zero of these shifts is unsure by about that much, and those from the blank were mostly more negative than the measured ones.", "threshold_shift_of_all_cells_V": {"mean": -0.626, "standard_error": 0.07, "cells": 127, "mean_from_the_stack_with_no_layer": -0.213}, "r2SCAN": {"vacuum_step_hafnia_less_silica_eV": -1.716, "slab_gap_eV": 3.961, "highest_filled_state_shares": {"O": 0.85, "Si": 0.01, "Hf": 0.03, "Lu": 0.1, "La": 0.01}, "lowest_empty_state_shares": {"O": 0.39, "Si": 0.0, "Hf": 0.58, "Lu": 0.0, "La": 0.03}, "threshold_shift_V": 0.19, "largest_force_left_eV_per_angstrom": 0.095, "dopants": {"La": {"effective_coordination_number": 5.32, "oxygen_bond_angstrom": 2.438, "share_of_its_oxygens_on_Si": 0.47, "share_of_its_oxygens_on_Hf": 0.47}, "Lu": {"effective_coordination_number": 5.35, "oxygen_bond_angstrom": 2.214, "share_of_its_oxygens_on_Si": 0.5, "share_of_its_oxygens_on_Hf": 0.5}}, "Si_O_Si_bridges": 39, "oxygens_on_one_Si": 18, "O_O_bonds": 0}, "structure_from_the_learned_potentials": {"cell_angstrom": [10.5, 10.5, 31.0], "elements": "O O Si Si O O O O O Si O O O Si Si Si O O Si O Si O O Si O Si O Si O O O O O O O Si Si O Si O Si Si Si O O O Si Si O Si O O O O Si O O Si O O O O O O Si O O O O O Si O Hf O O O O Hf Hf Hf O O O O O Hf O Hf O Hf O O O O Hf Hf O O Hf O O O Hf Hf Hf O O O O Hf O O Hf O O Hf Hf O O O O O O O O Hf O Hf O O O O Hf O O O Hf Hf O Hf O O Hf O Lu Lu Lu La O La O O O O Lu O O O Lu O O O Lu La La O La La O O O O O O", "tags": "010111000101001111101011001110110110000000100001010000011011101101010011221212221111212121112222121211121222112221121122122111121112122122211212111111111111111111111111111111", "positions_angstrom": [[4.548, 9.423, 6.488], [9.884, 3.548, 9.524], [1.286, 8.733, 9.097], [0.62, 2.571, 9.897], [3.889, 2.329, 13.741], [3.396, 1.366, 11.111], [8.358, 1.677, 8.658], [8.595, 7.397, 7.951], [8.01, 4.345, 7.763], [4.994, 7.018, 10.255], [7.079, 8.586, 5.998], [0.116, 1.551, 11.088], [4.397, 6.359, 8.875], [4.321, 5.8, 7.378], [6.818, 0.892, 11.552], [3.932, 1.174, 12.657], [8.886, 8.588, 10.219], [6.271, 8.052, 10.157], [8.216, 0.271, 16.203], [0.946, 1.65, 8.64], [9.378, 7.249, 9.376], [2.76, 8.645, 8.409], [6.26, 1.19, 10.069], [4.965, 4.554, 11.866], [8.089, 6.135, 5.772], [7.242, 4.876, 6.419], [8.024, 1.92, 11.943], [3.463, 2.582, 10.041], [5.579, 0.965, 12.579], [6.336, 0.711, 5.516], [7.39, 9.918, 11.796], [3.836, 7.645, 11.129], [6.229, 2.314, 7.555], [5.469, 8.6, 19.173], [3.699, 5.062, 12.75], [0.662, 1.818, 7.029], [0.393, 9.435, 6.422], [3.767, 2.085, 8.49], [6.037, 2.273, 5.958], [2.039, 2.406, 6.453], [8.977, 3.139, 8.227], [6.831, 1.205, 8.556], [9.618, 2.105, 12.291], [0.237, 0.528, 6.123], [6.647, 10.227, 7.935], [4.456, 2.57, 5.817], [3.451, 2.866, 7.072], [7.546, 8.44, 11.099], [1.895, 8.942, 5.98], [3.131, 4.87, 14.298], [9.952, 2.892, 6.944], [6.951, 3.549, 5.446], [3.434, 4.455, 7.355], [9.718, 8.455, 5.829], [8.378, 7.651, 6.364], [4.567, 3.597, 10.616], [2.009, 3.326, 10.199], [3.227, 8.516, 6.835], [10.184, 1.26, 13.541], [9.232, 9.646, 15.533], [3.047, 10.392, 13.103], [3.613, 6.975, 6.508], [6.149, 3.998, 12.804], [5.705, 5.793, 11.116], [6.135, 9.835, 6.438], [8.855, 6.01, 10.228], [0.512, 7.299, 9.273], [7.734, 7.565, 12.448], [0.296, 9.447, 8.035], [5.799, 5.492, 6.812], [10.327, 8.392, 15.245], [1.33, 9.414, 10.562], [1.294, 0.076, 24.024], [5.129, 8.831, 23.545], [9.033, 6.776, 21.445], [10.426, 0.08, 25.497], [0.122, 8.74, 20.217], [9.131, 1.826, 25.124], [1.294, 7.077, 24.023], [9.131, 8.825, 25.127], [6.36, 2.026, 19.57], [4.174, 7.036, 20.846], [0.226, 5.094, 19.901], [8.361, 3.785, 18.599], [5.174, 7.08, 25.503], [9.975, 2.787, 17.793], [7.986, 0.076, 25.553], [3.942, 7.15, 18.716], [2.406, 1.826, 23.74], [1.915, 5.258, 20.965], [1.405, 3.398, 21.848], [0.276, 1.978, 19.391], [10.427, 7.079, 25.498], [7.986, 3.577, 25.551], [3.878, 8.825, 25.128], [6.543, 7.077, 24.029], [6.665, 5.209, 19.925], [10.379, 5.332, 23.54], [9.185, 8.732, 21.544], [7.654, 1.827, 23.741], [1.137, 2.514, 16.693], [8.982, 0.522, 21.434], [7.353, 1.863, 21.275], [1.294, 3.577, 24.023], [5.363, 5.386, 21.442], [7.985, 7.076, 25.554], [5.174, 0.078, 25.502], [7.655, 5.328, 23.74], [8.604, 4.552, 14.567], [8.61, 5.744, 16.157], [7.657, 8.826, 23.741], [5.175, 3.578, 25.503], [3.878, 5.326, 25.129], [2.385, 8.434, 19.128], [6.251, 3.48, 21.96], [3.879, 1.825, 25.13], [5.617, 8.794, 21.233], [2.343, 5.794, 18.961], [10.38, 8.831, 23.541], [5.128, 5.331, 23.546], [1.61, 7.084, 21.844], [10.426, 3.578, 25.496], [2.734, 3.577, 25.551], [4.801, 5.322, 18.038], [8.907, 1.742, 16.408], [10.483, 1.874, 21.316], [3.723, 4.312, 20.96], [6.543, 0.076, 24.03], [6.311, 0.186, 21.921], [7.576, 8.884, 20.443], [3.488, 1.899, 19.111], [2.734, 0.076, 25.552], [2.099, 8.927, 21.018], [10.379, 1.831, 23.538], [2.407, 8.827, 23.737], [1.375, 0.244, 21.826], [9.13, 5.326, 25.125], [6.542, 3.577, 24.029], [5.128, 1.832, 23.545], [6.362, 3.904, 18.26], [6.393, 7.078, 22.011], [2.733, 7.076, 25.55], [8.776, 5.223, 20.241], [2.406, 5.327, 23.739], [1.018, 10.266, 12.412], [7.452, 8.252, 18.356], [10.457, 3.306, 14.794], [3.408, 7.99, 13.28], [9.259, 7.22, 14.766], [3.641, 1.9, 21.418], [3.875, 9.945, 20.997], [4.275, 4.325, 15.353], [3.054, 6.392, 14.869], [0.41, 7.916, 16.664], [0.549, 7.156, 18.601], [8.872, 6.599, 18.518], [8.916, 3.241, 21.229], [5.303, 2.504, 17.12], [5.174, 6.392, 15.887], [7.613, 10.234, 17.618], [10.15, 4.589, 16.755], [0.782, 8.818, 14.001], [7.357, 8.541, 14.388], [2.969, 3.607, 17.462], [5.995, 2.716, 14.78], [5.471, 7.712, 14.182], [8.205, 5.236, 12.21], [5.034, 0.506, 18.281], [4.242, 7.892, 16.959], [7.184, 7.386, 16.334], [7.004, 0.284, 15.111], [6.862, 4.709, 16.477], [1.733, 4.162, 14.405], [9.939, 3.637, 12.535]]}, "structure_after_r2SCAN": {"cell_angstrom": [10.5, 10.5, 31.0], "elements": "O O Si Si O O O O O Si O O O Si Si Si O O Si O Si O O Si O Si O Si O O O O O O O Si Si O Si O Si Si Si O O O Si Si O Si O O O O Si O O Si O O O O O O Si O O O O O Si O Hf O O O O Hf Hf Hf O O O O O Hf O Hf O Hf O O O O Hf Hf O O Hf O O O Hf Hf Hf O O O O Hf O O Hf O O Hf Hf O O O O O O O O Hf O Hf O O O O Hf O O O Hf Hf O Hf O O Hf O Lu Lu Lu La O La O O O O Lu O O O Lu O O O Lu La La O La La O O O O O O", "tags": "010111000101001111101011001110110110000000100001010000011011101101010011221212221111212121112222121211121222112221121122122111121112122122211212111111111111111111111111111111", "positions_angstrom": [[4.548, 9.423, 6.488], [9.884, 3.564, 9.51], [1.286, 8.733, 9.097], [0.596, 2.569, 9.894], [3.826, 2.233, 13.723], [3.367, 1.339, 11.08], [8.358, 1.677, 8.658], [8.595, 7.397, 7.951], [8.01, 4.345, 7.763], [4.982, 7.074, 10.21], [7.079, 8.586, 5.998], [0.004, 1.554, 11.06], [4.397, 6.359, 8.875], [4.321, 5.8, 7.378], [6.724, 0.912, 11.511], [3.837, 1.089, 12.632], [8.898, 8.578, 10.198], [6.26, 8.082, 10.007], [7.929, 0.124, 16.128], [0.946, 1.65, 8.64], [9.38, 7.227, 9.375], [2.76, 8.645, 8.409], [6.189, 1.245, 10.033], [4.893, 4.565, 11.783], [8.089, 6.135, 5.772], [7.242, 4.876, 6.419], [7.891, 1.973, 11.947], [3.442, 2.565, 10.029], [5.482, 0.838, 12.532], [6.336, 0.711, 5.516], [7.404, 9.978, 11.638], [3.824, 7.765, 11.028], [6.229, 2.314, 7.555], [5.024, 8.433, 19.031], [3.526, 4.954, 12.591], [0.662, 1.818, 7.029], [0.393, 9.435, 6.422], [3.767, 2.085, 8.49], [6.037, 2.273, 5.958], [2.039, 2.406, 6.453], [8.977, 3.139, 8.227], [6.831, 1.205, 8.556], [9.494, 2.14, 12.242], [0.237, 0.528, 6.123], [6.647, 10.227, 7.935], [4.456, 2.57, 5.817], [3.451, 2.866, 7.072], [7.497, 8.488, 10.981], [1.895, 8.942, 5.98], [2.996, 4.752, 14.149], [9.952, 2.892, 6.944], [6.951, 3.549, 5.446], [3.434, 4.455, 7.355], [9.718, 8.455, 5.829], [8.378, 7.651, 6.364], [4.563, 3.599, 10.531], [1.985, 3.305, 10.229], [3.227, 8.516, 6.835], [10.018, 1.275, 13.502], [8.963, 9.516, 15.447], [2.875, 10.347, 13.061], [3.613, 6.975, 6.508], [6.053, 4.021, 12.749], [5.625, 5.855, 11.122], [6.135, 9.835, 6.438], [8.848, 6.009, 10.252], [0.512, 7.299, 9.273], [7.532, 7.625, 12.338], [0.296, 9.447, 8.035], [5.799, 5.492, 6.812], [9.987, 8.228, 15.073], [1.305, 9.407, 10.567], [0.795, -0.058, 23.869], [4.63, 8.696, 23.39], [8.529, 6.66, 21.34], [9.927, -0.055, 25.342], [-0.375, 8.573, 20.051], [8.632, 1.691, 24.969], [0.794, 6.942, 23.868], [8.632, 8.69, 24.972], [5.99, 1.898, 19.418], [3.689, 6.823, 20.666], [-0.2, 5.016, 19.83], [8.008, 3.649, 18.51], [4.675, 6.944, 25.348], [9.631, 2.701, 17.706], [7.487, -0.059, 25.397], [3.502, 6.99, 18.547], [1.907, 1.692, 23.585], [1.536, 5.115, 20.806], [0.949, 3.273, 21.699], [-0.093, 1.868, 19.285], [9.928, 6.944, 25.342], [7.487, 3.442, 25.396], [3.379, 8.69, 24.973], [6.044, 6.942, 23.874], [6.267, 5.079, 19.812], [9.88, 5.197, 23.384], [8.719, 8.613, 21.405], [7.155, 1.692, 23.586], [0.76, 2.37, 16.568], [8.523, 0.388, 21.296], [6.904, 1.719, 21.145], [0.794, 3.442, 23.868], [4.915, 5.221, 21.285], [7.486, 6.941, 25.398], [4.675, -0.057, 25.346], [7.156, 5.193, 23.585], [8.38, 4.39, 14.576], [8.359, 5.692, 16.105], [7.158, 8.691, 23.586], [4.676, 3.443, 25.348], [3.379, 5.191, 24.974], [1.891, 8.202, 18.964], [5.803, 3.343, 21.814], [3.38, 1.69, 24.975], [5.135, 8.658, 21.082], [1.938, 5.558, 18.765], [9.88, 8.696, 23.385], [4.629, 5.196, 23.39], [1.156, 6.938, 21.688], [9.927, 3.443, 25.34], [2.234, 3.442, 25.396], [4.438, 5.196, 17.9], [8.556, 1.617, 16.351], [10.037, 1.74, 21.185], [3.304, 4.104, 20.802], [6.044, -0.059, 23.874], [5.796, 0.069, 21.757], [7.094, 8.772, 20.336], [3.141, 1.718, 18.872], [2.235, -0.059, 25.396], [1.587, 8.762, 20.829], [9.88, 1.696, 23.383], [1.908, 8.692, 23.582], [0.892, 0.098, 21.67], [8.631, 5.191, 24.97], [6.043, 3.442, 23.874], [4.628, 1.697, 23.39], [6.019, 3.804, 18.131], [5.885, 6.941, 21.861], [2.234, 6.941, 25.395], [8.354, 5.07, 20.176], [1.907, 5.192, 23.584], [0.828, 10.26, 12.384], [7.049, 8.094, 18.259], [10.276, 3.239, 14.76], [3.126, 7.896, 13.113], [8.907, 7.087, 14.527], [3.183, 1.705, 21.196], [3.371, 9.757, 20.821], [4.189, 4.3, 15.176], [2.798, 6.273, 14.682], [-0.025, 7.58, 16.464], [0.129, 6.891, 18.437], [8.441, 6.427, 18.389], [8.472, 3.104, 21.123], [5.035, 2.405, 16.946], [4.906, 6.342, 15.767], [7.308, 10.062, 17.524], [9.913, 4.554, 16.759], [0.492, 8.714, 13.892], [7.03, 8.501, 14.268], [2.678, 3.45, 17.16], [5.964, 2.701, 14.694], [5.178, 7.644, 14.058], [8.122, 5.321, 12.27], [4.729, 0.369, 18.054], [3.87, 7.787, 16.828], [6.898, 7.328, 16.201], [6.73, 0.158, 15.028], [6.607, 4.676, 16.424], [1.664, 3.943, 14.439], [9.853, 3.663, 12.499]]}, "run_times": ["melt and quench of 2 cells with the learned potential PET-MAD, 64 runs (174 atoms): 2,757 to 5,370 s each on 4 vCPUs (AMD EPYC, Intel Xeon).", "r²SCAN relaxation, 128 runs (174 atoms): 119 to 1,285 s each on 16 vCPUs (AMD EPYC, Intel Xeon).", "HSE06 single point, 3 runs (174 atoms): 583 to 1,109 s each on 16 vCPUs (AMD EPYC, Intel Xeon)."]}